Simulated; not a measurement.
{"formula": "Hf2FeNiIr2Al2", "space_group": "P-4m2", "property": "relaxed structure and formation energy", "method": {"name": "r²SCAN", "program": "dft", "known_error": "On magnetic metals in our tests, it missed measured formation enthalpies by 0.08 eV per atom and volumes by 2% on average. Its competing phases and elements may have used any of our builds. Put on one zero, their energies agreed within 0.13 meV per atom in nine of ten, but about one magnetic run in fifty ended in another state."}, "notes": ["A learned potential took the relaxation's first steps, and DFT finished it. No distortion of lower symmetry was looked for, except any that an order of spins or orbitals brings, so the crystal may be unstable against one.", "The values with spin–orbit coupling rest on a further run, with no atom moved and the spins started along c. All the others leave it out.", "The hull is built from a list of measured and predicted phases of these elements, in the same method. Most of those were relaxed by a learned potential and then loosely by DFT, which in a few left the potential's cell as it was.", "In our tests the cohesive energies of 22 transition metals missed by 0.4 eV per atom on average, and a compound carries its elements' errors in proportion.", "The states at the Fermi level are averaged over about 0.1 eV.", "A label such as Ir1 counts that element's sites, in the structure's order.", "Our list of phases has no other structure of this formula, so none was compared.", "r²SCAN puts the magnetic metals Cr, Fe and Co too low in energy beside many of their compounds, so one that has been made can seem unstable, most of all where that element is among its competing phases. In our tests, the formation energies of CoSb, Co₂P, Zr₂Co, HfCo₂, FeGe, FeSi and Cr₃Si lay about 0.1 to 0.2 eV per atom above measured ones, but those of Pt's alloys with Cr or Fe (CrPt₃, FePt, FePt₃ and Fe₃Pt) lay about as far below.", "r²SCAN can give a metal moments that are too large, or that the real one lacks, and can choose the wrong order."], "structure": {"cell": {"a": 4.391, "c": 6.135}, "sites": [["Hf", "2g", 0, 0.5, 0.2491], ["Fe", "1a", 0, 0, 0], ["Ni", "1c", 0.5, 0.5, 0.5], ["Ir", "1b", 0.5, 0.5, 0], ["Ir", "1d", 0, 0, 0.5], ["Al", "2g", 0, 0.5, 0.7541]], "relaxed_in": "r²SCAN", "before_relaxation": {"source": "a calculated one from the Open Quantum Materials Database", "space_group": "P-4m2", "cell": {"a": 4.383, "c": 6.204}, "sites": [["Hf", "2g", 0, 0.5, 0.2497], ["Fe", "1a", 0, 0, 0], ["Ni", "1c", 0.5, 0.5, 0.5], ["Ir", "1b", 0.5, 0.5, 0], ["Ir", "1d", 0, 0, 0.5], ["Al", "2g", 0, 0.5, 0.7502]]}}, "values": {"formation_energy_eV_per_atom": -0.787, "energy_above_hull_meV_per_atom": 27, "cohesive_energy_eV_per_atom": 6.22, "band_gap_eV": 0.0, "states_at_fermi_level_per_eV_per_atom": 0.37, "unenhanced_sommerfeld_coefficient_mJ_per_K2_per_mol_of_atoms": 0.87, "density_g_per_cm3": 12.77, "volume_Å3_per_atom": 14.79, "magnetic_order": "antiferromagnetic", "kind_of_order_is_decided_in_this_method": true, "net_moment_μB_per_formula_unit": 0.0, "formation_energy_with_spin_orbit_eV_per_atom": -0.787, "band_gap_with_spin_orbit_eV": 0.0, "states_at_fermi_level_with_spin_orbit_per_eV_per_atom": 0.35, "dimensions_of_bonding": 3, "is_polar": false, "nearest_neighbours_Å": {"Fe–Al": 2.66, "Ir–Al": 2.66, "Hf–Fe": 2.68, "Hf–Ir": 2.68, "Hf–Ni": 2.68}, "neighbours": {"Hf": "2 Fe at 2.68 Å, 4 Ir at 2.68 Å, 2 Ni at 2.68 Å and 6 Al (1 at 3.04, 1 at 3.10 and 4 at 3.11 Å)", "Fe": "4 Al at 2.66 Å, 4 Hf at 2.68 Å and 6 Ir (2 at 3.07 and 4 at 3.10 Å)", "Ni": "4 Hf at 2.68 Å, 4 Al at 2.69 Å and 6 Ir (2 at 3.07 and 4 at 3.10 Å)", "Ir1": "4 Al at 2.66 Å, 4 Hf at 2.68 Å, 2 Ni at 3.07 Å and 4 Fe at 3.10 Å", "Ir2": "4 Hf at 2.68 Å, 4 Al at 2.69 Å, 2 Fe at 3.07 Å and 4 Ni at 3.10 Å", "Al": "2 Fe at 2.66 Å, 4 Ir (2 at 2.66 and 2 at 2.69 Å), 2 Ni at 2.69 Å and 6 Hf (1 at 3.04, 1 at 3.10 and 4 at 3.11 Å)"}, "lowest_mixture_of_other_formulas": [{"formula": "HfIrAl", "space_group": "Pnma", "share_of_atoms": 0.4, "formation_energy_eV_per_atom": -1.016, "structure_is_from": "OQMD"}, {"formula": "NiAl", "space_group": "Pm-3m", "share_of_atoms": 0.233, "formation_energy_eV_per_atom": -0.676, "structure_is_from": "the Materials Project"}, {"formula": "HfIr", "space_group": "Cmcm", "share_of_atoms": 0.233, "formation_energy_eV_per_atom": -1.053, "structure_is_by_analogy": true}, {"formula": "Fe15Ni", "space_group": "Pm-3m", "share_of_atoms": 0.133, "formation_energy_eV_per_atom": -0.029, "structure_is_by_analogy": true}], "energy_above_that_mixture_meV_per_atom": 27}, "notes_on_the_results": {"notes": ["The formation energy is relative to hcp Hf, ferromagnetic bcc Fe, ferromagnetic fcc Ni, fcc Ir and fcc Al."]}, "run_times": {"relaxation_and_ground_state": ["The learned potential PET-OMat, first guess at the structure, which DFT may not use (8 atoms): 9 s on 4 vCPUs (AMD EPYC).", "r²SCAN single point, 10 runs: from 9 s (8 atoms, 256 k-points, light settings) to 50 s (16 atoms, 128 k-points, spin-polarised, light settings) on 4 vCPUs (AMD EPYC), summing to 5.3 min.", "r²SCAN single point, 7 runs (spin-polarised): from 19 s (16 atoms, 128 k-points, light settings) to 80 s (16 atoms, 400 k-points) on 16 vCPUs (AMD EPYC), summing to 4.2 min.", "r²SCAN relaxation, 9 runs (spin-polarised): from 26 s (8 atoms, 256 k-points, 8 steps) to 62 s (16 atoms, 400 k-points, 4 steps) on 16 vCPUs (AMD EPYC), summing to 6.1 min.", "r²SCAN relaxation (8 atoms, 288 k-points, 5 steps): 23 s on 4 vCPUs (AMD EPYC).", "r²SCAN single point (8 atoms, 256 k-points, spin-polarised, light settings): 4.2 min on 4 vCPUs (AMD EPYC).", "r²SCAN single point with band energies (16 atoms, 400 k-points, bands at 100 k-points, spin-polarised): 64 s on 16 vCPUs (AMD EPYC).", "r²SCAN single point with density of states (16 atoms, 75 k-points, 600-point k-mesh for the density of states, spin-polarised): 35 s on 16 vCPUs (AMD EPYC).", "r²SCAN+SOC single point with density of states (16 atoms, 75 k-points, 600-point k-mesh for the density of states): 56 s on 16 vCPUs (AMD EPYC).", "Together these used 4.1 vCPU-hours."]}}